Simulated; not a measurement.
{"material": "amorphous Hf₇₅Lu₂₅ oxide", "family": "amorphous high-κ oxides", "design": {"base": "Hf", "second": "Lu", "second_percent": 25, "third": null, "third_percent": 0, "fourth": null, "fourth_percent": 0, "nitrogen": 0}, "nominal_atomic_percent": {"Hf": 26.09, "Lu": 8.7, "O": 65.22}, "method": "One cell of this glass, which learned potentials quenched from the melt and DFT then relaxed. One cell's values scatter about the glass's. Springs kept the hot anions from pairing. So fast a quench leaves more disorder than a real glass has, and the composition may really crystallise or unmix. VASP then calculated the cells in r²SCAN+rVV10 at one k-point, without spin. A cell counts as relaxed if no force is over 0.15 eV/Å. A learned potential proposes how the ions follow a strain or a field, and directions in which it slides are pinned. That can leave one cell's modulus a fifth too high. The moduli are Voigt's averages, an upper bound. Neighbours are counted within 1.32 times the cation's usual distance to its three nearest anions, and their means are over the cations. The mean bond length averages each kind of bond's median. The formation energy is from the elements' crystals and molecules, whose runs had their own cutoff and k-meshes, with no correction. The electrons' responses are plain r²SCAN's. The spectrum is of independent electrons on a finer mesh, with the empty bands raised by HSE06's shift. Tauc's line is fitted where α is 30,000 to 200,000 per cm, and no gap is given where it ends well below the cells' lowest transitions. The index is at 633 nm, from ε∞ in a finite field, with that spectrum's dispersion.", "check_against_measurements": {"summary": "Against measurements on dense films and bulk glasses of oxides and oxynitrides, this method's mean error, and its root-mean-square error in a change, were: density 1% low and 5% (45 cases); Young's modulus 18% low and 21% (29 cases); index 1% high and 3% (34 cases); dielectric constant κ 3% low and 37% (76 cases); Tauc gap 13% low and 23% (31 cases, and 1 with no value). Over amorphous materials of all sorts, they were 1% high and 2% for 50 bond lengths, and 1% high and 13% for 53 coordination numbers. No formation energy or thermal conductivity was compared.", "properties": {"density": {"bar": "met", "least_change_taken_as_resolved": "12%"}, "Young's modulus": {"bar": "missed, with an error in a change of 21% (23% among films), against a bar of 11% and 64% for predicting no change", "least_change_taken_as_resolved": "26%"}, "refractive index": {"bar": "missed, with an error in a change of 4.1% among films, against a bar of 3.5% and 19% for predicting no change", "least_change_taken_as_resolved": "7%"}, "dielectric constant κ": {"bar": "missed, with an error in a change of 37% (45% among films), against a bar of 15% and 90% for predicting no change", "least_change_taken_as_resolved": "57%"}, "Tauc gap": {"bar": "missed, with an error in a change of 23%, against a bar of 9% and 39% for predicting no change", "least_change_taken_as_resolved": "26%"}, "mean bond length": {"bar": "missed, with an error in a change of 2.7% among films, against a bar of 2% and 22% for predicting no change", "least_change_taken_as_resolved": "4%"}, "mean coordination number": {"bar": "missed, with an error in a change of 13% (15% among films), against a bar of 10% and 69% for predicting no change", "least_change_taken_as_resolved": "17%"}}}, "atoms_in_the_cell": {"Hf": 26, "Lu": 10, "O": 67}, "density_g_per_cm3": 9.326, "youngs_modulus_gpa": 139.125, "mean_coordination": 6.139, "mean_bond_length_angstrom": 2.139, "formation_energy_ev_per_atom": -3.751, "static_dielectric_constant": 16.74, "refractive_index": 2.052, "tauc_gap_ev": 5.434, "bulk_modulus_gpa": 125.399, "shear_modulus_gpa": 52.895, "electronic_dielectric_constant": 4.089, "hse06_gap_between_levels_at_gamma_ev": 5.203, "failures": [], "structure_from_the_learned_potential": {"cubic_cell_side_angstrom": 11.024, "positions_angstrom": {"Hf": [[0.76, 2.355, 4.669], [8.83, 8.737, 2.341], [4.03, 2.719, 4.225], [7.387, 10.571, 10.255], [10.431, 10.19, 10.295], [7.62, 5.147, 1.766], [9.546, 0.078, 7.24], [5.862, 0.6, 7.044], [9.531, 4.947, 4.351], [1.533, 9.057, 7.957], [1.672, 5.142, 6.318], [3.761, 4.573, 0.956], [5.29, 5.993, 6.114], [2.082, 1.126, 7.527], [7.308, 6.001, 8.966], [5.743, 2.197, 0.805], [8.8, 2.626, 10.255], [4.727, 10.165, 1.722], [2.706, 7.125, 3.215], [7.059, 3.073, 5.235], [2.732, 0.14, 10.52], [7.109, 0.009, 3.982], [3.362, 10.367, 4.877], [1.309, 3.709, 9.518], [0.189, 8.083, 5.147], [5.961, 7.808, 3.705]], "Lu": [[4.832, 8.787, 8.305], [9.861, 3.423, 7.448], [9.504, 1.733, 2.333], [5.721, 7.259, 0.475], [0.328, 4.704, 1.473], [2.245, 7.533, 10.793], [8.086, 8.005, 6.16], [4.572, 3.485, 8.197], [1.107, 10.045, 2.499], [10.61, 6.641, 8.891]], "O": [[6.396, 9.49, 0.599], [1.65, 8.034, 1.762], [6.119, 0.71, 2.22], [2.361, 3.741, 4.726], [10.997, 4.074, 5.649], [8.208, 1.73, 4.189], [0.32, 10.837, 8.462], [7.642, 8.979, 4.191], [1.89, 10.274, 6.364], [3.541, 5.351, 6.96], [4.267, 6.999, 4.613], [6.114, 7.59, 9.479], [3.87, 6.214, 10.871], [6.9, 6.482, 4.905], [8.818, 1.64, 8.213], [5.988, 7.722, 6.873], [4.344, 2.956, 2.287], [2.938, 10.477, 8.67], [10.016, 3.187, 0.769], [7.259, 7.344, 2.195], [0.849, 7.342, 7.034], [10.019, 9.289, 6.286], [5.589, 5.332, 1.747], [2.174, 1.773, 9.495], [4.491, 8.008, 2.208], [7.529, 5.975, 10.949], [6.898, 1.48, 10.296], [4.738, 3.44, 10.454], [8.714, 6.998, 8.007], [7.657, 10.896, 6.159], [10.717, 2.737, 9.373], [2.414, 5.423, 2.241], [2.151, 3.28, 7.576], [0.414, 4.964, 7.998], [0.669, 5.717, 10.527], [4.659, 10.098, 6.387], [8.613, 4.338, 9.11], [10.678, 3.468, 3.304], [5.262, 4.074, 5.036], [5.288, 9.807, 3.808], [4.073, 1.522, 7.465], [1.353, 6.386, 4.637], [9.661, 6.81, 5.145], [8.472, 4.199, 6.028], [7.504, 3.237, 0.974], [9.198, 0.645, 11.023], [9.562, 5.772, 2.391], [0.986, 10.763, 0.438], [8.855, 10.009, 8.904], [2.045, 8.896, 4.267], [3.109, 10.816, 2.804], [10.525, 8.791, 3.35], [0.469, 8.469, 9.644], [3.538, 9.354, 0.119], [2.659, 1.292, 5.053], [5.567, 1.371, 4.874], [9.38, 8.955, 0.451], [6.398, 2.545, 7.13], [2.016, 3.646, 0.386], [5.989, 5.062, 7.824], [6.097, 10.508, 8.718], [4.36, 0.741, 0.382], [7.781, 4.22, 3.59], [0.017, 1.504, 6.411], [8.57, 10.701, 2.556], [2.938, 7.891, 8.684], [0.236, 0.916, 3.319]]}}, "structure_relaxed_by_dft": {"cubic_cell_side_angstrom": 10.994, "positions_angstrom": {"Hf": [[0.764, 2.359, 4.65], [8.762, 8.732, 2.296], [4.024, 2.708, 4.236], [7.422, 10.48, 10.271], [10.422, 10.193, 10.229], [7.587, 5.137, 1.776], [9.514, 0.091, 7.195], [5.864, 0.596, 7.062], [9.497, 4.958, 4.348], [1.491, 9.012, 7.901], [1.652, 5.149, 6.289], [3.762, 4.527, 0.974], [5.258, 5.986, 6.106], [2.075, 1.109, 7.49], [7.284, 6.003, 8.937], [5.752, 2.167, 0.809], [8.777, 2.629, 10.221], [4.723, 10.136, 1.73], [2.699, 7.112, 3.189], [7.041, 3.079, 5.234], [2.76, 0.114, 10.473], [7.088, 0.004, 3.982], [3.359, 10.335, 4.864], [1.306, 3.655, 9.502], [0.175, 8.059, 5.087], [5.936, 7.763, 3.7]], "Lu": [[4.788, 8.806, 8.301], [9.844, 3.405, 7.414], [9.445, 1.771, 2.32], [5.679, 7.239, 0.47], [0.347, 4.72, 1.487], [2.228, 7.477, 10.733], [8.046, 8.06, 6.167], [4.538, 3.484, 8.179], [1.105, 10.045, 2.477], [10.553, 6.589, 8.86]], "O": [[6.404, 9.449, 0.683], [1.644, 8.018, 1.733], [6.099, 0.716, 2.252], [2.358, 3.741, 4.701], [10.966, 4.077, 5.626], [8.216, 1.698, 4.267], [0.33, 10.826, 8.418], [7.621, 8.949, 4.136], [1.889, 10.232, 6.328], [3.517, 5.311, 6.951], [4.228, 6.971, 4.609], [6.141, 7.63, 9.451], [3.863, 6.156, 10.824], [6.88, 6.446, 4.902], [8.76, 1.646, 8.169], [5.939, 7.736, 6.831], [4.352, 2.936, 2.299], [2.917, 10.408, 8.632], [10.002, 3.225, 0.742], [7.233, 7.302, 2.183], [0.845, 7.278, 6.974], [10.052, 9.274, 6.288], [5.555, 5.33, 1.802], [2.218, 1.763, 9.466], [4.454, 7.988, 2.217], [7.454, 5.917, 10.913], [6.924, 1.429, 10.312], [4.755, 3.423, 10.442], [8.671, 7.024, 7.984], [7.63, 10.755, 6.168], [10.695, 2.666, 9.343], [2.418, 5.396, 2.243], [2.13, 3.243, 7.531], [0.432, 4.92, 7.986], [0.686, 5.703, 10.5], [4.65, 10.083, 6.385], [8.652, 4.381, 9.083], [10.643, 3.481, 3.294], [5.236, 4.071, 5.045], [5.268, 9.768, 3.816], [4.073, 1.499, 7.463], [1.308, 6.357, 4.581], [9.601, 6.819, 5.129], [8.442, 4.221, 6.022], [7.509, 3.214, 0.995], [9.221, 0.673, 0.002], [9.519, 5.788, 2.392], [1.012, 10.717, 0.41], [8.849, 10.003, 8.846], [2.032, 8.866, 4.239], [3.105, 10.813, 2.807], [10.471, 8.781, 3.29], [0.441, 8.441, 9.609], [3.586, 9.292, 0.082], [2.653, 1.292, 5.07], [5.566, 1.366, 4.877], [9.22, 9.014, 0.37], [6.388, 2.543, 7.121], [2.012, 3.614, 0.401], [5.97, 5.063, 7.81], [6.087, 10.498, 8.754], [4.371, 0.726, 0.387], [7.766, 4.173, 3.574], [0.004, 1.501, 6.377], [8.535, 10.701, 2.538], [2.9, 7.835, 8.624], [0.244, 0.938, 3.288]]}}, "run_times": ["melt and quench on the learned potential PET-MAD-S 1.6 (with VASP's single points, to correct its pressure), 6 runs (98 to 103 atoms): 3,678 to 25,086 s each on 4 vCPUs (AMD EPYC, Intel Xeon).", "r²SCAN+rVV10 relaxation in VASP, 6 runs (98 to 103 atoms): 1,223 to 3,238 s each on 16 vCPUs (AMD EPYC).", "r²SCAN response to a field in VASP, 4 runs (98 to 103 atoms): 2,653 to 4,739 s each on 16 vCPUs (AMD EPYC).", "r²SCAN+rVV10 force constants in VASP, 4 runs (98 to 103 atoms): 686 to 1,700 s each on 16 vCPUs (AMD EPYC, Intel Xeon).", "r²SCAN+rVV10 elastic constants in VASP, 6 runs (98 to 103 atoms): 1,211 to 3,989 s each on 16 vCPUs (AMD EPYC, Intel Xeon).", "HSE06 levels in VASP, 4 runs (98 to 103 atoms): 312 to 524 s each on 16 vCPUs (AMD EPYC, Intel Xeon).", "r²SCAN optical spectrum in VASP, 4 runs (98 to 103 atoms): 653 to 1,371 s each on 16 vCPUs (AMD EPYC, Intel Xeon)."]}